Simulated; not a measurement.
{"formula": "KLiNp2Cl8", "space_group": "P-1", "property": "relaxed structure and formation energy", "method": {"name": "r²SCAN+rVV10", "program": "dft", "known_error": "On compounds of Pa to Cm in our tests, with or without rVV10, it missed over 50 measured formation enthalpies by 0.07 to 0.08 eV per atom and 147 volumes by 2.2% on average."}, "notes": ["The values with spin–orbit coupling rest on a further run, with no atom moved and the spins started along c. All the others leave it out. With Pa to Cm we haven't tested the coupling's effect on the formation energy against measurement, and it can differ much between functionals and between programs.", "The hull is built from a list of measured and predicted phases of these elements, in the same method. Most of those were relaxed by a learned potential and then loosely by DFT, which in a few left the potential's cell as it was.", "In our tests the cohesive energies of Th to Cm missed by up to 1 eV per atom.", "A label such as Cl1 counts that element's sites, in the structure's order.", "The formation energy is relative to bcc K, bcc Li, α-Np and Cl₂ molecules.", "Our list of phases has no other structure of this formula, so none was compared.", "A partly filled 5f shell has several states in r²SCAN, and a calculation can end in one that is up to 0.1 eV per atom above the lowest, with another gap and another ranking of the magnetic orders.", "The moments on neptunium are the spins alone, without the orbital moment, which opposes the spin and is usually as large or larger. The real moments on neptunium, and their order, may be quite different, or they may vanish.", "Neptunium has no stable isotope, so this crystal is radioactive.", "With spin–orbit coupling a gap in r²SCAN+rVV10 is usually too narrow, so it needn't be nearer the real one than the gap without.", "r²SCAN+rVV10 can choose the wrong magnetic order, or give one to a crystal that really has none."], "caution": "Some of these results are doubtful; see the notes after them.", "values": {"formation_energy_eV_per_atom": -2.321, "energy_above_hull_meV_per_atom": 117, "cohesive_energy_eV_per_atom": 4.23, "band_gap_eV": 1.74, "gap_is_direct": true, "least_direct_gap_eV": 1.74, "density_g_per_cm3": 3.85, "volume_Å3_per_atom": 28.92, "magnetic_order": "ferromagnetic", "kind_of_order_is_decided_in_this_method": false, "net_moment_μB_per_formula_unit": 8.0, "formation_energy_with_spin_orbit_eV_per_atom": -2.282, "band_gap_with_spin_orbit_eV": 1.63, "dimensions_of_bonding": 3, "is_polar": false, "nearest_neighbours_Å": {"Li–Cl": 2.53, "Np–Cl": 2.69, "K–Cl": 3.01}, "neighbours": {"K": "6 Cl (2 at 3.01, 2 at 3.02 and 2 at 3.03 Å) [KCl₆ octahedron, angles 72 to 108°]", "Li": "6 Cl (2 at 2.53, 2 at 2.56 and 2 at 2.84 Å) [LiCl₆ octahedron, uneven bonds]", "Np": "6 Cl at 2.69 to 2.80 Å [NpCl₆ octahedron, angles 75 to 101°]", "Cl1 and Cl2": "1 Li at 2.53 to 2.56 Å, 1 Np at 2.69 to 2.70 Å and 1 K at 3.01 to 3.02 Å", "Cl3": "2 Np at 2.77 and 2.78 Å and 1 Li at 2.84 Å", "Cl4": "2 Np at 2.80 Å and 1 K at 3.03 Å"}, "lowest_mixture_of_other_formulas": [{"formula": "NpCl3", "space_group": "P6_3/m", "share_of_atoms": 0.5, "formation_energy_eV_per_atom": -2.533, "structure_is_from": "the Materials Project"}, {"formula": "K2NpCl5", "space_group": "Pnma", "share_of_atoms": 0.333, "formation_energy_eV_per_atom": -2.452, "structure_is_by_analogy": true}, {"formula": "LiCl", "space_group": "Fm-3m", "share_of_atoms": 0.167, "formation_energy_eV_per_atom": -2.126, "structure_is_from": "the Materials Project"}], "energy_above_that_mixture_meV_per_atom": 117}, "structure": {"cell": {"a": 6.294, "b": 6.475, "c": 8.534, "alpha": 90.37, "beta": 91.52, "gamma": 93.42}, "sites": [["K", "1a", 0, 0, 0], ["Li", "1b", 0, 0, 0.5], ["Np", "2i", 0.5012, 0.4985, 0.2594], ["Cl", "2i", 0.2356, 0.1602, 0.2919], ["Cl", "2i", 0.2469, 0.1507, 0.7208], ["Cl", "2i", 0.2616, 0.657, 0.4956], ["Cl", "2i", 0.2709, 0.629, 0.997]], "relaxed_in": "r²SCAN+rVV10", "before_relaxation": {"source": "a calculated one from the Alexandria database", "space_group": "P-1", "cell": {"a": 6.606, "b": 6.762, "c": 8.529, "alpha": 90.59, "beta": 90.74, "gamma": 95.89}, "sites": [["K", "1a", 0, 0, 0], ["Li", "1b", 0, 0, 0.5], ["Np", "2i", 0.4996, 0.4995, 0.2583], ["Cl", "2i", 0.2184, 0.1842, 0.2897], ["Cl", "2i", 0.2201, 0.1825, 0.7184], ["Cl", "2i", 0.2965, 0.6651, 0.4995], ["Cl", "2i", 0.3053, 0.6527, 0.9994]]}}, "notes_on_the_results": {"notes": ["DFT reaches this structure both by itself and after a learned potential has taken the relaxation's first steps. No distortion of lower symmetry was looked for, except any that an order of spins or orbitals brings, so the crystal may be unstable against one.", "The lowest orders that were compared lie within 1 meV per magnetic atom of each other, so in this method the crystal would order only below about 10 K, if at all, unless other pairs of spins couple more strongly.", "Through its 6 Cl, Li shares corners with 8 Np. Through its 6 Cl, Np shares edges with 2 Np, and corners with 4 Li. That count leaves out K.", "The magnetic order is undecided, since the lowest states are too close to rank with confidence.", "The band gap is direct, at Γ. Both edges of the gap belong to the majority spin. r²SCAN puts the filled 5f levels of neptunium too high and the empty ones too low, so the real gap may be much wider than r²SCAN's, as it was by 1.5 to 2 eV in our tests of three dioxides."]}, "run_times": {"relaxation_and_ground_state": ["The learned potential PET-OMat, first guess at the structure, which DFT may not use (12 atoms): 10 s on 4 vCPUs (AMD EPYC).", "r²SCAN+rVV10 single point, 26 runs (spin-polarised): from 63 s (12 atoms, 24 k-points, light settings) to 11 min (24 atoms, 60 k-points) on 16 vCPUs (Intel Xeon), summing to 80 min.", "r²SCAN+rVV10 relaxation, 3 runs (12 atoms, spin-polarised): from 2.1 min (24 k-points, 2 steps) to 12 min (32 k-points, 15 steps) on 16 vCPUs (Intel Xeon), summing to 17 min.", "r²SCAN+rVV10 single point with band energies, 3 runs (12 atoms, spin-polarised): from 1.7 min (24 k-points, bands at 17 k-points) to 5.0 min (120 k-points, bands at 126 k-points) on 16 vCPUs, summing to 9.0 min.", "r²SCAN+rVV10+SOC single point with band energies, 2 runs (12 atoms, 24 k-points): 5.0 min (bands at 17 k-points) and 7.4 min (with a search for the band edges over many further k-points) on 16 vCPUs (Intel Xeon).", "Together these used 32 vCPU-hours."]}}